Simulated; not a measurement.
{"formula": "Y5RuAg2", "space_group": "Pbam", "property": "plasma frequency and Fermi velocity", "method": {"name": "r²SCAN", "program": "The DFT code and BoltzTraP2 26.3.1", "known_error": "In our tests on 28 metals, its plasma frequencies missed the measured ones by 13% in the median and were mostly too high, most of all in the magnets Fe and FeSn, at 1.7 and 2.6 times the measured."}, "notes": ["BoltzTraP2 interpolated the bands from 1596 irreducible k-points. The sums over the Fermi surface are at 300 K, without spin–orbit coupling. The plasma frequency is Drude's, unscreened. All electrons are taken to have one mean free path λ, which isn't calculated. Correlations that make electrons heavier are left out."], "values": {"plasma_frequency_eV": 2.3, "rms_fermi_velocity_1e5_m_per_s": 2.54, "resistivity_times_mean_free_path_1e-16_ohm_m2": 25.9, "lowest_plasma_frequency_eV": 1.91, "highest_plasma_frequency_eV": 2.83, "resistivity_times_mean_free_path_along_best_axis_1e-16_ohm_m2": 18.7, "resistivity_times_mean_free_path_along_worst_axis_1e-16_ohm_m2": 34.4}, "structure": {"cell": {"a": 7.152, "b": 11.825, "c": 4.838}, "sites": [["Y", "2a", 0, 0, 0], ["Y", "4g", 0.1474, 0.296, 0], ["Y", "4h", 0.1778, 0.5866, 0.5], ["Ru", "2c", 0, 0.5, 0], ["Ag", "4h", 0.0806, 0.8428, 0.5]], "relaxed_in": "r²SCAN", "starting_structure": "a calculated one from the Alexandria database"}, "ground_state": {"method": "r²SCAN", "program": "dft", "energy_above_hull_meV_per_atom": 31, "magnetic_order": "none"}, "notes_on_the_results": {"notes": ["The plasma frequency is 2.83 eV along c, 2.04 along a and 1.91 along b, with a root mean square of 2.30. On their own k-mesh, these sums have 0.80 states per eV and atom at the Fermi level.", "The resistivity times λ is 18.7 × 10⁻¹⁶ Ω m² along c, 29.9 along a and 34.4 along b, with a harmonic mean of 25.9."]}, "run_times": {"this_property": ["r²SCAN single point with band energies, 10 runs (16 atoms, 120 k-points): from 10 s (bands at 42 k-points) to 98 s (bands at 798 k-points) on 16 vCPUs, summing to 11 min.", "BoltzTraP2, band interpolation and Boltzmann transport, 5 runs (16 atoms, 9 bands): from 3 s (42 irreducible k-points) to 12 s (1,596 irreducible k-points) on 4 vCPUs (AMD EPYC), summing to 27 s.", "Together these used 3.0 vCPU-hours."]}}